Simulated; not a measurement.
{"step": "AlCl2F* → AlCl2* + F*", "covered_by": "F*, 12 in the cell, or 11.7 a nm²", "face": "IrAl(110)", "about": "Part of a network of reactions for the thermal atomic layer deposition of IrAl on itself. The slab was cut from the crystal at rev-vdW-DF2's lattice (a = 3.006 Å), and is 6.5 Å thick, with its lowest 50% of atoms held and Al and Ir outermost. In rev-vdW-DF2 it had the lowest surface energy, by only 1 to 3%, of 8 endings of 5 low-index faces that aren't polar, each in its smallest cell, at chemical potentials midway between those of the film's equilibria with its two neighbouring solids. In rev-vdW-DF2's tests of this slab with Cl, CO and an adatom, a finer k-mesh than the energies' moved an energy of adsorption by up to 0.04 eV (2.2%), a wider cell (where the site was the same) by 0.02 eV (1.0%), and more held layers by 0.08 eV (4.1%), where the percentages are of those energies' mean size.", "method": "Plane-wave PAW DFT in our DFT code. rev-vdW-DF2 made the structures and vibrations, from starts that learned potentials proposed, and r²SCAN+rVV10, optB88-vdW and RPBE are single points on those structures. optB88-vdW is close kin to rev-vdW-DF2, so their agreement shows little. RPBE has no dispersion, so it binds large fragments too weakly, to the slab and to each other. A star marks what is adsorbed. Energies are electronic, with no zero-point energy unless they say so. PET-MAD ran with D3 dispersion. The slab is Al32Ir32, with its lowest 32 atoms held, in a cell of 1.02 nm² by 22.5 Å, with a dipole correction. Its k-mesh is 2×2 shifted for structures and 3×3 for energies, which are extrapolated from a Gaussian smearing of 0.2 eV. Each energy had a search for lower electronic states. rev-vdW-DF2's also tested for a magnet, and the other methods have spin only where it found one. In a bond or a structure the slab's atoms are marked (s) and the layer's (l), and z is from the slab's highest atom under the layer alone. Atoms count as bonded within 1.22 times the sum of their covalent radii plus 0.1 Å, and hollows of different stacking aren't told apart. Wavenumbers are with the slab held still, so by the reduced mass the stretch of a bond to one of its atoms is too low, by up to about half where that atom is much the lighter. The layer is held still too, so the stretch of a heavy atom's bond to one of its light atoms can be several times too low. The layer's copies are spectators, and whatever the equation names is added to them. Every structure has that same count, which stay whole on the slab but are arranged anew, and its energy is taken against the layer alone, as its own search arranged it, which needn't be the lowest way. What is added can squeeze the spectators into the rest of a small cell, which can cost more than on a wide face at this coverage. Only a metal atom that is added, bare or in a complex, may bond to spectators, and not if one of its ligands is their like. Any other bond to one counts as another species, and so as another step. Whether such a layer would form, or last at a process's temperature, isn't tested here. Each reactant and product is at its lowest found, in a cell of its own with the whole layer.", "the_layer_alone_in_rev-vdW-DF2": {"copies_by_their_bonds": {"F to 1 Al": 4, "F to 1 Al and 1 Ir": 4, "F to 2 Al": 3, "F to 2 Al and 1 Ir": 1}, "it_rebuilds_the_face": "It moves atoms of the slab by up to about 1.8 Å."}, "search": "The learned potential PET-MAD began 36 scans and 80 guesses with the bonds half made, tried tops in 96 further arrangements of the spectators, and refined the lowest. DFT tried 1 of its lowest paths, and a lower one may exist. Moves between sites, of the spectators too, are taken to be faster than the step.", "known_errors": ["Against 15 barriers of small molecules on Ru, Rh, Ir and NiAl, derived from measurements (three are those of functionals that match molecular beams, one of them RPBE), the mean absolute error was 0.41 eV (46% of the mean size) in rev-vdW-DF2, 0.50 (55%) in r²SCAN+rVV10, 0.35 (39%) in optB88-vdW and 0.16 (18%) in RPBE. On average rev-vdW-DF2 put the 7 from the gas 0.56 eV (77%) too low, the 5 splittings on the surface 0.29 eV (31%) too low and the 3 recombinations 0.28 eV (22%) too high. In rev-vdW-DF2, 29 differences between them of over 0.2 eV (0.87 on average) were 58% off, and 86% had the right sign. So rev-vdW-DF2 missed our pass mark (0.2 eV and 25%, with differences under 50% off and 85% right in sign). RPBE met it. Trends between faces are barely tested. No measured case had a halogen, a precursor or a large ligand, or was on Mo or a silicide.", "In all 26 whole reactions that were checked against tabulated enthalpies (of metal halides, carbonyls and RuO₄), all four methods put the way from the gaseous precursor to the film too far uphill, by a mean 1.6 to 1.9 eV a molecule (47% to 57% of the mean size). Their spread doesn't show this error, and how it's shared among the steps is unknown.", "That check is of clean faces. Among spectators only two values were checked, water's binding among O on Ru and CO's barrier to burning among O on Rh (with 0.44 of a layer, against the measured 0.5), and the mean absolute error was 0.18 eV (20% of the mean size) in rev-vdW-DF2, 0.33 (37%) in r²SCAN+rVV10, 0.18 (21%) in optB88-vdW and 0.27 (30%) in RPBE. These are too few for a pass.", "A lower arrangement may exist. A fragment that is no step's reactant has seldom had such a start.", "Of 161 random states and tops on covered faces, a search twice as long from another seed found one lower by over 0.1 eV for 29 (18%), by 1.12 eV at most, and only a higher one for 25. It found one for 1 of the 2 that had none.", "In 14 random cases with no spin in the narrower cells, VASP's r²SCAN+rVV10 gave the saddles' heights over their two ends within 0.008 eV of this program's on average (1.0% of their mean size), and 0.04 eV at worst."], "outcome": "On the lowest proposed path DFT couldn't converge this step's saddle, so the barrier is only an estimate, which may be too high or too low. The top is no stationary point: DFT relaxed it with its reacting coordinates held where PET-MAD's path was highest, and with springs on any other bond within the adsorbate that was about to part. Its distances from the slab were held too, as a first relaxation slid away from that point or was otherwise unsound. ", "top_above_the_reactants_eV": {"clean": {"rev-vdW-DF2": 1.14, "r²SCAN+rVV10": 1.18, "optB88-vdW": 1.11, "RPBE": 1.03}}, "top_above_the_free_molecule_eV": {"clean": {"rev-vdW-DF2": -1.07, "r²SCAN+rVV10": -1.31, "optB88-vdW": -1.12, "RPBE": -0.29}}, "in_rev-vdW-DF2": {"apart": {"AlCl2F*": "Al to 2 Al and 1 Ir; Cl to 1 Al and 1 Ir; F to 1 Al", "F*": "F to 2 Al"}, "at_the_top": {"bonds_to_the_slab_Å": {"Al1–Ir(s)": [2.45], "Al1–Al(s)": [3.0], "F4–Al(s)": [1.71]}, "own_bonds_Å": {"Al1–Cl2": 2.13, "Al1–Cl3": 2.1}, "bader_charge_e": -0.1, "bader_charges_e": {"Al1": 2.21, "Cl2": -0.72, "Cl3": -0.75, "F4": -0.84}, "work_function_eV": {"the_layer_alone": 7.13, "with_it": 7.25}, "wavenumbers_cm-1": "135i 64 71 89 102 125 174 223 231 472 539 541", "to_the_nearest_spectators_Å": ["F4–F(l) 2.54", "F4–F(l) 2.75", "F4–F(l) 2.94"], "structure_Å": "Al1 0.00 0.00 0.62; Cl2 1.62 1.11 1.45; Cl3 -1.10 -1.01 2.09; F4 -0.93 2.46 -0.03; Al(s) -0.78 1.84 -1.62; Ir(s) 0.02 -0.54 -1.76; F(l) 1.36 3.50 -0.33; F(l) -3.25 3.94 -0.06; F(l) -0.45 5.07 1.22"}}, "notes": ["AlCl2* is bonded to a spectator, which the reactant and the top weren't allowed to be. So the two sides aren't alike, and no energy or rate is taken from the products.", "On the clean face, the saddle's mode hardly changes the reacting Al–F distance, so it's mainly another motion, such as a turn, a slide or an approach to the slab."], "doubts": ["The barrier to getting through the layer from the gas has no estimate here, and may be what limits this step.", "Some of these results are doubtful; see the notes after them."], "notes_on_the_results": {"doubts": ["AlCl2F*, with the layer, moves an atom of the slab by about 2.26 Å, so it doesn't simply lie on the face as that was cut.", "In rev-vdW-DF2 3 of 5 starts of AlCl2F* didn't stay as they were. The lowest of those moved an atom of the surface by 2.9 Å, 0.37 eV below the given state, which may be short-lived.", "F*, with the layer, moves an atom of the slab by about 1.93 Å, so it doesn't simply lie on the face as that was cut.", "In rev-vdW-DF2 2 of 5 starts of F* didn't stay as they were. The lowest of those moved an atom of the surface by 2.4 Å, 0.20 eV below the given state, which may be short-lived.", "The top, with the layer, moves an atom of the slab by about 2.07 Å, so it doesn't simply lie on the face as that was cut."]}, "run_times": ["a search for a fragment's layers with the learned potential PET-MAD (84 atoms): 1,885 s on 16 vCPUs (AMD EPYC).", "anneals by molecular dynamics, and relaxations with a learned potential, and not DFT (76 atoms): 92 s on one shared H100.", "relaxations with a learned potential, and not DFT (76 atoms): 2 s on one shared H100.", "rev-vdW-DF2 relaxation of a slab in our DFT code, 5 runs (76 atoms): 77 to 139 s each on 16 vCPUs (AMD EPYC).", "rev-vdW-DF2 single point on a slab in our DFT code, with a search for lower electronic states, 3 runs (76 to 80 atoms): 18 to 679 s each on 16 vCPUs (AMD EPYC, Intel Xeon).", "a search for a fragment's poses with the learned potential PET-MAD (68 atoms): 244 s on 16 vCPUs (AMD EPYC).", "a search for a step's saddles with the learned potential PET-MAD, 2 runs (68 to 80 atoms): 489 to 1,170 s each on 16 vCPUs (AMD EPYC, Intel Xeon).", "a search for a fragment's poses among spectators with the learned potential PET-MAD (80 atoms): 1,254 s on 16 vCPUs (Intel Xeon).", "rev-vdW-DF2 search for a saddle and its ends in our DFT code, with the learned potential PET-MAD choosing the steps (80 atoms): 5,069 s on 16 vCPUs (Intel Xeon).", "r²SCAN+rVV10 single point on a slab in our DFT code, with a search for lower electronic states, 2 runs (76 to 80 atoms): 148 to 188 s each on 16 vCPUs (AMD EPYC, Intel Xeon).", "optB88-vdW single point on a slab in our DFT code, with a search for lower electronic states, 2 runs (76 to 80 atoms): 50 to 127 s each on 16 vCPUs (AMD EPYC, Intel Xeon).", "RPBE single point on a slab in our DFT code, with a search for lower electronic states, 2 runs (76 to 80 atoms): 27 to 39 s each on 16 vCPUs (AMD EPYC).", "rev-vdW-DF2 relaxation of a held top in our DFT code, with the learned potential PET-MAD choosing the steps (80 atoms): 268 s on 16 vCPUs (Intel Xeon).", "rev-vdW-DF2 force constants of an adsorbate by finite differences in our DFT code (80 atoms): 215 s on 16 vCPUs (AMD EPYC)."]}